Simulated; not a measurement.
{"formula": "CuF2", "space_group": "P2_1/c", "property": "Bader charges", "method": {"name": "r²SCAN, with Bader's analysis of the density", "program": "our DFT code", "known_error": "In our tests on over 100 crystals, our DFT code's and VASP's mean charges of an element differed by 0.01 e in the median, and by about 0.3 e at most, in perchlorates, where our DFT code's match a calculation with all the electrons."}, "notes": ["A Bader charge is not an oxidation state: in a salt it's usually smaller, and in an alloy it also counts how the atoms share the space.", "Our own script averages the atoms' charges, and gives any maximum of the density on a bond between two like atoms of a non-metal or metalloid to those atoms.", "The remaining notes are on the crystal's structure and ground state.", "r²SCAN can choose the wrong magnetic order, or give one to a crystal that really has none."], "caution": "The crystal's structure or ground state is in some doubt; see the notes after the results.", "structure": {"cell": {"a": 3.331, "b": 4.528, "c": 5.303, "beta": 120.58}, "sites": [["Cu", "2a", 0, 0, 0], ["F", "4e", 0.2483, 0.1993, 0.7904]], "relaxed_in": "r²SCAN", "starting_structure": "a measured one from the Crystallography Open Database"}, "values": {"mean_charges_e": {"Cu": 1.42, "F": -0.71}, "mean_basin_volumes_Å3": {"Cu": 9.3, "F": 12.6}}, "ground_state": {"method": "r²SCAN", "program": "our DFT code", "energy_above_hull_meV_per_atom": 0, "magnetic_order": "antiferromagnetic"}, "notes_on_the_results": {"notes": ["The remaining notes are on the crystal's structure and ground state.", "Only estimates put some other structures of this formula higher, so one may still be lower. They rest partly on a stored DFT result in our DFT code's r²SCAN, and partly on a structure that a learned potential relaxed, and DFT didn't.", "Without a U, the gap in r²SCAN of a compound with moments on an open d shell can be several times too narrow."]}, "run_times": {"this_property": ["Our DFT code, r²SCAN single point with Bader charges (12 atoms, 294 k-points, spin-polarised): 33 s on 16 vCPUs (Intel Xeon)."]}}